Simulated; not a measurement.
{"formula": "CrPdPt2", "space_group": "P4/mmm", "property": "magnetic ground state among collinear orders", "method": {"name": "r²SCAN", "program": "dft", "known_error": "On metals of V to Ni other than oxides and halides in our tests, it told rightly whether a magnet has a net moment or is an antiferromagnet in 82 of 96, made strong magnets' net moments 14% too large on average, and gave moments to 13 of 22 that have no magnetic order. Its competing phases and elements may have used any of our builds. Put on one zero, their energies agreed within 0.13 meV per atom in nine of ten, but about one magnetic run in fifty ended in another state."}, "notes": ["The moments are spins alone, and a site's is that within a sphere whose radius is about 0.4 of its atom's shortest bond.", "The values with spin–orbit coupling rest on a further run, with no atom moved and the spins started along c. All the others leave it out.", "Plain r²SCAN's moments in the antiferromagnetic metals that we tested were about right where the measured ones are large, but 1 to 2 μB too high where those are about 2 μB or less. Plain r²SCAN also gives moments, small or large, to many metals that have no magnetic order."], "caution": "Some of these results are doubtful; see the notes after them.", "structure": {"cell": {"a": 2.742, "c": 7.769}, "sites": [["Cr", "1a", 0, 0, 0], ["Pd", "1b", 0, 0, 0.5], ["Pt", "2h", 0.5, 0.5, 0.2346]], "relaxed_in": "r²SCAN", "starting_structure": "a calculated one from the Alexandria database"}, "values": {"magnetic_order": "antiferromagnetic", "kind_of_order_is_decided_in_this_method": true, "net_moment_μB_per_formula_unit": 0.0, "site_moments_μB": {"Cr": [2.8, -2.8]}, "with_spin_orbit": {"sizes_of_spin_moments_μB": {"Cr": 2.78}}, "without_it_on_the_same_k_points": {"sizes_of_spin_moments_μB": {"Cr": 2.79}}, "list_of_orders": [{"order": "the ground state's order (spins opposed in all of the Cr–Cr pairs at 2.79 Å and all at 7.62 Å)", "energy_meV_per_magnetic_atom": -345}, {"order": "spins opposed in all of the Cr–Cr pairs at 2.79 Å and half at 7.62 Å", "energy_meV_per_magnetic_atom": -306}, {"order": "spins opposed in all of the Cr–Cr pairs at 2.79 Å and none at 7.62 Å", "energy_meV_per_magnetic_atom": -273}, {"order": "spins opposed in 3/4 of the Cr–Cr pairs at 2.79 Å and all at 7.62 Å", "energy_meV_per_magnetic_atom": -226}, {"order": "parallel spins", "energy_meV_per_magnetic_atom": 0}]}, "ground_state": {"method": "r²SCAN", "program": "dft", "energy_above_hull_meV_per_atom": 0}, "notes_on_the_results": {"notes": ["By their coarse meshes of k-points, the list's energies can be several meV off.", "Spins are opposed in all of the Cr–Cr pairs at 2.74 Å and in none at 3.88 Å. The spins form alternating (111) layers, 1.9 Å apart.", "This is the lowest state found from 11 collinear starts. The list's distances and energies, per Cr, are from rougher runs with fewer k-points, on the structure relaxed from parallel spins. With the two compared states relaxed and with the full k-points, this state lies 377 meV per Cr below parallel spins. The list leaves out further states, from −193 up."]}}